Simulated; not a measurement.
{"formula": "BaCaCdSb2", "space_group": "Cmc2_1", "property": "Raman spectrum", "method": {"name": "harmonic modes at Γ, from force constants by displacements in r²SCAN+rVV10, and Born charges and Raman tensors by perturbation theory in r²SCAN, with Placzek's formula for a powder's areas at 532 nm and 300 K, off resonance", "program": "The DFT code, with our own scripts for the modes, their symmetries and their areas", "known_error": "In our tests on 40 insulators, half of 110 measured Raman lines were met within 1.4%, and nine in ten within 7%; the line of largest area was the one that is measured strongest in 8 of 10 crystals (whose spectra we took from memory), and no efficiency was set against a measured one."}, "notes": ["Strongest means of largest area. Widths aren't calculated, and a narrow line may stand taller.", "Only a few kinds of bond are examined in naming a mode's motion, so it may also stretch others.", "Polar modes are given at their transverse frequencies, with only the Raman area that is scattered within about 15 cm⁻¹ of those. Their longitudinal and oblique waves scatter at other frequencies, and are left out of the lines, the total and the shares.", "Stability away from Γ wasn't calculated.", "The values leave out spin–orbit coupling.", "The remaining notes are on the crystal's structure and ground state.", "Without spin–orbit coupling, a narrow gap in r²SCAN+rVV10 of a compound of Sb, Te, Hg or Tl can be too wide as well as too narrow.", "With spin–orbit coupling a gap in r²SCAN+rVV10 is usually too narrow, so it needn't be nearer the real one than the gap without."], "caution": "Some of these results are doubtful; see the notes after them.", "values": {"lines_allowed_by_symmetry": 27, "strongest_line_cm-1": 53, "strongest_line_percent_of_area": 21, "strongest_line_efficiency_1e-9_per_cm_per_sr": 2200, "total_efficiency_1e-9_per_cm_per_sr": 11000, "lines": [{"frequency_cm-1": 52, "symmetry": "A1", "area_percent_of_strongest": 6, "kinetic_energy_and_motion": "Cd 39%, Sb 35%, Ba 22%"}, {"frequency_cm-1": 53, "symmetry": "A2", "area_percent_of_strongest": 100, "kinetic_energy_and_motion": "Sb 37%, Cd 32%, Ba 30%"}, {"frequency_cm-1": 54, "symmetry": "A1", "area_percent_of_strongest": 1, "kinetic_energy_and_motion": "Ba 62%, Sb 21%, Cd 15%"}, {"frequency_cm-1": 55, "symmetry": "B2", "area_percent_of_strongest": "<1", "kinetic_energy_and_motion": "Sb 50%, Cd 25%, Ba 23%"}, {"frequency_cm-1": 72, "symmetry": "B2", "area_percent_of_strongest": "<1", "kinetic_energy_and_motion": "Cd 44%, Ba 41%"}, {"frequency_cm-1": 74, "symmetry": "A2", "area_percent_of_strongest": 13, "kinetic_energy_and_motion": "Ba 55%, Cd 23%, Sb 21%"}, {"frequency_cm-1": 75, "symmetry": "A1", "area_percent_of_strongest": 81, "kinetic_energy_and_motion": "Sb 59%, Cd 21%"}, {"frequency_cm-1": 77, "symmetry": "B1", "area_percent_of_strongest": 15, "kinetic_energy_and_motion": "Ba 49%, Cd 34%, Sb 17%"}, {"frequency_cm-1": 77, "symmetry": "B1", "area_percent_of_strongest": 19, "kinetic_energy_and_motion": "Sb 60%, Ba 23%"}, {"frequency_cm-1": 83, "symmetry": "B2", "area_percent_of_strongest": 3, "kinetic_energy_and_motion": "Ba 36%, Sb 34%, Cd 26%"}, {"frequency_cm-1": 89, "symmetry": "A1", "area_percent_of_strongest": 15, "kinetic_energy_and_motion": "Sb 38%, Ba 31%, Cd 20%"}, {"frequency_cm-1": 101, "symmetry": "A1", "area_percent_of_strongest": 31, "kinetic_energy_and_motion": "Sb 44%, Ba 39%"}, {"frequency_cm-1": 103, "symmetry": "B2", "area_percent_of_strongest": 9, "kinetic_energy_and_motion": "Ba 63%, Sb 29%"}, {"frequency_cm-1": 106, "symmetry": "A2", "area_percent_of_strongest": 30, "kinetic_energy_and_motion": "Sb 86%"}, {"frequency_cm-1": 115, "symmetry": "B2", "area_percent_of_strongest": 5, "kinetic_energy_and_motion": "Sb 70%, Cd 24%; stretches Cd–Sb"}, {"frequency_cm-1": 118, "symmetry": "A1", "area_percent_of_strongest": 20, "kinetic_energy_and_motion": "Cd 48%, Sb 30%, Ca 20%; stretches Cd–Sb"}, {"frequency_cm-1": 123, "symmetry": "B2", "area_percent_of_strongest": 20, "kinetic_energy_and_motion": "Sb 87%"}, {"frequency_cm-1": 126, "symmetry": "A1", "area_percent_of_strongest": 48, "kinetic_energy_and_motion": "Sb 79%; stretches Cd–Sb"}, {"frequency_cm-1": 139, "symmetry": "B2", "area_percent_of_strongest": 8, "kinetic_energy_and_motion": "Sb 58%, Cd 41%; stretches Cd–Sb"}, {"frequency_cm-1": 146, "symmetry": "A2", "area_percent_of_strongest": "<1", "kinetic_energy_and_motion": "Sb 38%, Ca 35%, Cd 26%; stretches Cd–Sb"}, {"frequency_cm-1": 148, "symmetry": "B1", "area_percent_of_strongest": 5, "kinetic_energy_and_motion": "Sb 56%, Cd 38%; stretches Cd–Sb"}, {"frequency_cm-1": 156, "symmetry": "A2", "area_percent_of_strongest": "<1", "kinetic_energy_and_motion": "Ca 65%, Sb 17%, Cd 17%"}, {"frequency_cm-1": 160, "symmetry": "A1", "area_percent_of_strongest": 26, "kinetic_energy_and_motion": "Ca 68%, Sb 26%"}, {"frequency_cm-1": 170, "symmetry": "A1", "area_percent_of_strongest": 12, "kinetic_energy_and_motion": "Ca 69%, Sb 22%"}, {"frequency_cm-1": 171, "symmetry": "B2", "area_percent_of_strongest": 4, "kinetic_energy_and_motion": "Ca 87%"}, {"frequency_cm-1": 176, "symmetry": "B1", "area_percent_of_strongest": 4, "kinetic_energy_and_motion": "Ca 75%, Sb 21%"}, {"frequency_cm-1": 219, "symmetry": "B2", "area_percent_of_strongest": "<1", "kinetic_energy_and_motion": "Ca 96%"}], "optical_modes_by_where_symmetry_allows_them": {"Raman": "5A2", "Raman and infrared": "9A1 + 4B1 + 9B2"}, "mean_electronic_permittivity": 10.56}, "structure": {"cell": {"a": 4.733, "b": 18.704, "c": 7.415}, "sites": [["Ba", "4a", 0, 0.1978, 0], ["Ca", "4a", 0, 0.0206, 0.3007], ["Cd", "4a", 0, 0.406, 0.132], ["Sb", "4a", 0, 0.1663, 0.5169], ["Sb", "4a", 0, 0.4413, 0.5195]], "relaxed_in": "r²SCAN+rVV10", "starting_structure": "a calculated one from the Open Quantum Materials Database"}, "ground_state": {"method": "r²SCAN+rVV10", "program": "dft", "energy_above_hull_meV_per_atom": 0, "magnetic_order": "none"}, "notes_on_the_results": {"notes": ["The line at 75 cm⁻¹ is 81% as strong as the strongest, so a small error could make them change places.", "In the vibration at 53 cm⁻¹, with the largest move of an atom taken as 0.1 Å, the first-order changes of length include −0.02 to +0.02 Å for Ca–Sb (3.16 to 3.23 Å long, and changing most at 3.23) and −0.04 to +0.04 Å for Ba–Sb (3.48 to 3.88 Å long, and changing most at 3.52).", "For the three strongest lines, the sites with at least 15% of the kinetic energy are: Sb1 (36%), Cd (32%) and Ba (30%) in the A2 line at 53 cm⁻¹; Sb1 (56%) and Cd (21%) in the A1 line at 75 cm⁻¹; Sb2 (75%) in the A1 line at 126 cm⁻¹. An element's sites are numbered in the structure's order.", "With a least direct gap of only 0.83 eV in r²SCAN+rVV10, the Raman strengths are rough, and in our test a gap of 1.2 eV gave ZnO the wrong strongest line. They grow fast as a gap narrows, so any error in the gap shows in them, and a laser of 2.33 eV that is near the real gap, or above it, gives other strengths, by resonance."]}, "run_times": {"this_property": ["r²SCAN+rVV10 finite-difference Γ-point phonons with their ground state (10 atoms, 80 k-points): 2.5 min on 16 vCPUs (Intel Xeon).", "r²SCAN DFPT permittivity and Born charges with their ground state (10 atoms, 80 k-points, 270-point k-mesh for the density and further k-points of its own for the field's response): 4.1 min on 16 vCPUs (Intel Xeon).", "r²SCAN DFPT Raman tensors and χ⁽²⁾ with their ground state (10 atoms, 75 k-points, 968-point k-mesh for the density and further k-points of its own for the field's response): 24 min on 16 vCPUs (Intel Xeon).", "Together these used 8.2 vCPU-hours."]}}